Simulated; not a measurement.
{"step": "SiCl3I* → SiCl3* + I*", "covered_by": "Si*, 12 in the cell, or 8.8 a nm²", "face": "C54-TiSi₂(111)", "about": "Part of a network of reactions for the thermal atomic layer deposition of TiSi2 on itself. The slab was cut from the crystal at rev-vdW-DF2's lattice (a = 4.805, b = 8.267, c = 8.541 Å), and is 6.9 Å thick, with its lowest 42% of atoms held and Si outermost. In rev-vdW-DF2 it had the lowest surface energy of 26 endings of 9 low-index faces that aren't polar, each in its smallest cell, at chemical potentials midway between those of the film's equilibria with its two neighbouring solids. In rev-vdW-DF2's tests of this slab with Cl, CO and an adatom, a finer k-mesh than the energies' moved an energy of adsorption by up to 0.01 eV (1.1%), a wider cell (where the site was the same) by 0.006 eV (0.5%), and more held layers by 0.04 eV (3.5%), where the percentages are of those energies' mean size. The film is taken to be this form of the crystal, though it may grow in another, or be amorphous.", "method": "Plane-wave PAW DFT in our DFT code. rev-vdW-DF2 made the structures and vibrations, from starts that learned potentials proposed, and r²SCAN+rVV10, optB88-vdW and RPBE are single points on those structures. optB88-vdW is close kin to rev-vdW-DF2, so their agreement shows little. RPBE has no dispersion, so it binds large fragments too weakly, to the slab and to each other. A star marks what is adsorbed. Energies are electronic, with no zero-point energy unless they say so. PET-MAD ran with D3 dispersion. The slab is Ti24Si48, with its lowest 30 atoms held, in a cell of 1.36 nm² by 27.5 Å, with a dipole correction. Its k-mesh is 2×2 shifted for structures and 3×3 for energies, which are extrapolated from a Gaussian smearing of 0.2 eV. Each energy had a search for lower electronic states. rev-vdW-DF2's also tested for a magnet, and the other methods have spin only where it found one. In a bond or a structure the slab's atoms are marked (s) and the layer's (l), and z is from the slab's highest atom under the layer alone. Atoms count as bonded within 1.22 times the sum of their covalent radii plus 0.1 Å, and hollows of different stacking aren't told apart. Wavenumbers are with the slab held still, so by the reduced mass the stretch of a bond to one of its atoms is too low, by up to about half where that atom is much the lighter. The layer is held still too, so the stretch of a heavy atom's bond to one of its light atoms can be several times too low. The layer serves as the surface. Its atoms stay near their places in the lowest arrangement found in which all touch the slab, and none of the slab's moves by over about 1.8 Å. Each energy is taken against that layer alone. Whatever the equation names is added to the whole layer. Whether such a layer would form, or last at a process's temperature, isn't tested here. Each reactant and product is at its lowest found, in a cell of its own with the whole layer. But SiCl3I* was sought by landing the free molecule, so a lower form may lie behind a barrier. A path may pass through such a form, and the values still count from the given one.", "the_layer_alone_in_rev-vdW-DF2": {"copies_by_their_bonds": {"Si to 4 Si and 2 Ti": 6, "Si to 2 Si and 1 Ti": 6}, "contacts_of_bonding_length_between_copies": {"Si–Si": 12}, "it_rebuilds_the_face": "It moves atoms of the slab by up to about 1.2 Å."}, "search": "The learned potential PET-MAD began 18 scans and 40 guesses with the bonds half made, and refined the lowest. DFT tried 3 of its lowest paths, and a lower one may exist. Moves between sites are taken to be faster than the step.", "known_errors": ["Against 15 barriers of small molecules on Ru, Rh, Ir and NiAl, derived from measurements (three are those of functionals that match molecular beams, one of them RPBE), the mean absolute error was 0.41 eV (46% of the mean size) in rev-vdW-DF2, 0.50 (55%) in r²SCAN+rVV10, 0.35 (39%) in optB88-vdW and 0.16 (18%) in RPBE. On average rev-vdW-DF2 put the 7 from the gas 0.56 eV (77%) too low, the 5 splittings on the surface 0.29 eV (31%) too low and the 3 recombinations 0.28 eV (22%) too high. In rev-vdW-DF2, 29 differences between them of over 0.2 eV (0.87 on average) were 58% off, and 86% had the right sign. So rev-vdW-DF2 missed our pass mark (0.2 eV and 25%, with differences under 50% off and 85% right in sign). RPBE met it. Trends between faces are barely tested. No measured case had a halogen, a precursor or a large ligand, or was on Mo or a silicide.", "That check is of clean faces. Among spectators only two values were checked, water's binding among O on Ru and CO's barrier to burning among O on Rh (with 0.44 of a layer, against the measured 0.5), and the mean absolute error was 0.18 eV (20% of the mean size) in rev-vdW-DF2, 0.33 (37%) in r²SCAN+rVV10, 0.18 (21%) in optB88-vdW and 0.27 (30%) in RPBE. These are too few for a pass.", "A lower arrangement may exist. A fragment that is no step's reactant has seldom had such a start.", "Of 161 random states and tops on covered faces, a search twice as long from another seed found one lower by over 0.1 eV for 29 (18%), by 1.12 eV at most, and only a higher one for 25. It found one for 1 of the 2 that had none.", "In 14 random cases with no spin in the narrower cells, VASP's r²SCAN+rVV10 gave the saddles' heights over their two ends within 0.008 eV of this program's on average (1.0% of their mean size), and 0.04 eV at worst."], "outcome": "The top is a saddle that was converged on DFT's forces, with a negative curvature along its mode. DFT relaxations from its two sides gave the structures before and after it. Those could stop at 0.05 eV/Å, so either may be a shelf and no true minimum.", "top_above_the_reactants_eV": {"covered": {"rev-vdW-DF2": 0.4, "r²SCAN+rVV10": 0.52, "optB88-vdW": 0.43, "RPBE": 0.76, "range": "0.36 eV, 68% of their mean size (0.12 eV without RPBE)"}, "clean": {"rev-vdW-DF2": 0.22, "r²SCAN+rVV10": 0.35, "optB88-vdW": 0.28, "RPBE": 0.45}}, "top_above_the_free_molecule_eV": {"covered": {"rev-vdW-DF2": -0.09, "r²SCAN+rVV10": 0.03, "optB88-vdW": -0.18, "RPBE": 1.04, "range": "1.22 eV, 364% of their mean size (0.21 eV without RPBE)", "signs": "differ, but only by RPBE's"}, "clean": {"rev-vdW-DF2": -0.25, "r²SCAN+rVV10": -0.12, "optB88-vdW": -0.3, "RPBE": 0.7}}, "top_above_the_products_eV": {"covered": {"rev-vdW-DF2": 1.22, "r²SCAN+rVV10": 1.43, "optB88-vdW": 1.2, "RPBE": 1.49, "range": "0.29 eV, 22% of their mean size (0.23 eV without RPBE)"}, "clean": {"rev-vdW-DF2": 1.34, "r²SCAN+rVV10": 1.36, "optB88-vdW": 1.31, "RPBE": 1.11}}, "reaction_energy_eV": {"covered": {"rev-vdW-DF2": -0.81, "r²SCAN+rVV10": -0.91, "optB88-vdW": -0.77, "RPBE": -0.73, "range": "0.18 eV, 22% of their mean size (0.14 eV without RPBE)", "signs": "agree"}, "clean": {"rev-vdW-DF2": -1.13, "r²SCAN+rVV10": -1.01, "optB88-vdW": -1.03, "RPBE": -0.66}}, "rise_of_the_top_from_the_clean_face_eV": {"rev-vdW-DF2": 0.16, "r²SCAN+rVV10": 0.16, "optB88-vdW": 0.12, "RPBE": 0.34, "range": "0.22 eV, 113% of their mean size (0.04 eV without RPBE)", "signs": "agree"}, "rates": {"about": "By transition-state theory, at kT/h over the highest in free energy of the top and the two sides, with no tunnelling, diffusion or count of equivalent paths. Where two fragments meet, a constant is per site, and is to be multiplied by both coverages. The adsorbate's atoms vibrate harmonically on a rigid slab, with imaginary modes and those under 50 cm⁻¹ raised to that, which understates the entropy of what is loosely bound. They leave out the layer's own vibrations and the entropy of its arrangements.", "°C": [200, 300, 400], "forward": {"rev-vdW-DF2_zero_point_change_to_the_top_eV": -0.02, "rev-vdW-DF2_prefactor_over_the_top_at_300_°C_per_s": "1.9e+12", "log10_rate_constant_per_s": {"rev-vdW-DF2": [8.2, 9.0, 9.5], "r²SCAN+rVV10": [7.0, 8.0, 8.6], "optB88-vdW": [7.9, 8.7, 9.3], "RPBE": [4.4, 5.8, 6.8], "range": [3.8, 3.2, 2.7], "range_without_RPBE": [1.2, 1.0, 0.9]}}, "backward": {"rev-vdW-DF2_zero_point_change_to_the_top_eV": -0.02, "rev-vdW-DF2_prefactor_over_the_top_at_300_°C_per_s": "2.1e+12", "log10_rate_constant_per_s": {"rev-vdW-DF2": [-0.4, 1.8, 3.4], "r²SCAN+rVV10": [-2.7, 0.0, 1.8], "optB88-vdW": [-0.3, 1.9, 3.5], "RPBE": [-3.4, -0.6, 1.3], "range": [3.1, 2.5, 2.2], "range_without_RPBE": [2.4, 1.9, 1.7]}}, "from_the_gas": {"about": "Of an ideal gas that is trapped at every collision, and then either leaves or takes this step, on 15 sites a nm².", "collisions_per_site_and_s_at_10_Pa": [5000.0, 4500.0, 4200.0], "log10_chance_per_collision": {"rev-vdW-DF2": [-3.9, -3.9, -3.8], "r²SCAN+rVV10": [-5.2, -4.9, -4.7], "optB88-vdW": [-2.9, -3.1, -3.1], "RPBE": [-15.9, -13.8, -12.3], "range": [13.0, 10.7, 9.2], "range_without_RPBE": [2.3, 1.8, 1.6]}}}, "in_rev-vdW-DF2": {"apart": {"SiCl3I*": "no bond to the slab", "SiCl3*": "Si to 1 Si", "I*": "I to 1 Si"}, "along_the_path": {"before": {"eV_against_the_top_on_the_structures_mesh": -0.33, "parting_Si2–I5_Å": 2.44, "bonded": "no bond to the slab"}, "top": {"eV_against_the_top_on_the_structures_mesh": 0.0, "parting_Si2–I5_Å": 2.71, "bonded": "Si to 1 Si"}, "after": {"eV_against_the_top_on_the_structures_mesh": -1.2, "parting_Si2–I5_Å": 5.36, "bonded": "Si to 1 Si; I to 1 Si"}}, "at_the_top": {"bonds_to_the_slab_Å": {"Si2–Si(l)": [2.49]}, "own_bonds_Å": {"Cl1–Si2": 2.1, "Si2–Cl3": 2.15, "Si2–Cl4": 2.1, "Si2–I5": 2.71}, "bader_charge_e": -0.4, "bader_charges_e": {"Cl1": -0.72, "Si2": 2.1, "Cl3": -0.72, "Cl4": -0.71, "I5": -0.35}, "work_function_eV": {"the_layer_alone": 5.03, "with_it": 5.78}, "wavenumbers_cm-1": "27i 20 28 30 44 72 88 124 140 161 197 247 385 469 489", "structure_Å": "Cl1 0.00 0.00 3.66; Si2 -1.81 -1.06 3.56; Cl3 -1.49 -3.15 3.23; Cl4 -2.25 -1.24 5.60; I5 -3.96 0.58 3.28; Si(l) -1.85 -0.91 1.07"}}, "notes": ["SiCl3I* is taken as it lands from the gas, with no full bond from its Si to the slab. A form with one may be much lower, and may be the one in which it lands on another face.", "The two faces' tops are bound in unlike ways, so their difference includes a change of path.", "In RPBE the reactant lies above the free molecule at this structure, so barriers and rates from that state mean little there."], "run_times": ["a search for a fragment's layers with the learned potential PET-MAD (102 atoms): 2,171 s on 16 vCPUs (AMD EPYC).", "anneals by molecular dynamics, and relaxations with a learned potential, and not DFT (84 atoms): 143 s on one shared H100.", "relaxations with a learned potential, and not DFT (84 atoms): 1 s on one shared H100.", "rev-vdW-DF2 relaxation of a slab in our DFT code, 2 runs (84 atoms): 62 to 68 s each on 16 vCPUs (AMD EPYC).", "rev-vdW-DF2 single point on a slab in our DFT code, with a search for lower electronic states, 4 runs (84 to 89 atoms): 19 to 460 s each on 16 vCPUs (AMD EPYC, Intel Xeon).", "a search for a fragment's poses with the learned potential PET-MAD (89 atoms): 465 s on 16 vCPUs (AMD EPYC).", "a search for a step's saddles with the learned potential PET-MAD (89 atoms): 1,566 s on 16 vCPUs (Intel Xeon).", "rev-vdW-DF2 search for a saddle and its ends in our DFT code, with the learned potential PET-MAD choosing the steps (89 atoms): 613 s on 16 vCPUs (AMD EPYC).", "r²SCAN+rVV10 single point on a slab in our DFT code, with a search for lower electronic states, 2 runs (84 to 89 atoms): 252 to 265 s each on 16 vCPUs (Intel Xeon).", "optB88-vdW single point on a slab in our DFT code, with a search for lower electronic states, 2 runs (84 to 89 atoms): 48 to 71 s each on 16 vCPUs (AMD EPYC, Intel Xeon).", "RPBE single point on a slab in our DFT code, with a search for lower electronic states, 2 runs (84 to 89 atoms): 47 to 56 s each on 16 vCPUs (AMD EPYC, Intel Xeon).", "rev-vdW-DF2 force constants of an adsorbate by finite differences in our DFT code (89 atoms): 883 s on 16 vCPUs (Intel Xeon)."]}